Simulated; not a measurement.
{"formula": "K3YPu2O9", "space_group": "C2", "property": "Bader charges", "method": {"name": "r²SCAN+U (U = 1 eV on Pu), with Bader's analysis of the density", "program": "our DFT code", "known_error": "In our tests on over 100 crystals, our DFT code's and VASP's mean charges of an element differed by 0.01 e in the median, and by about 0.3 e at most, in perchlorates, where our DFT code's match a calculation with all the electrons."}, "notes": ["Sites are numbered by element in the order of the structure's list, and are given only where an element's atoms differ by 0.05 e or more.", "A Bader charge is not an oxidation state: in a salt it's usually smaller, and in an alloy it also counts how the atoms share the space.", "Our own script averages the atoms' charges, and gives any maximum of the density on a bond between two like atoms of a non-metal or metalloid to those atoms.", "The values leave out spin–orbit coupling.", "The remaining notes are on the crystal's structure and ground state.", "An order of f orbitals can distort a crystal far more here than it really does.", "With spin–orbit coupling a gap in r²SCAN+U is usually too narrow, so it needn't be nearer the real one than the gap without.", "r²SCAN+U can choose the wrong magnetic order, or give one to a crystal that really has none."], "caution": "The crystal's structure or ground state is in some doubt; see the notes after the results.", "structure": {"cell": {"a": 10.45, "b": 6.047, "c": 7.35, "beta": 90.12}, "sites": [["K", "2a", 0, 0, 0], ["K", "4c", 0.1665, 0.4934, 0.6613], ["Y", "2b", 0, 0.9995, 0.5], ["Pu", "4c", 0.166, 0.4942, 0.1671], ["O", "2a", 0, 0.5182, 0], ["O", "4c", 0.0853, 0.2366, 0.3156], ["O", "4c", 0.0902, 0.7099, 0.3287], ["O", "4c", 0.1736, 0.9809, 0.6797], ["O", "4c", 0.2436, 0.2835, 0.9951]], "relaxed_in": "r²SCAN+U (U = 1 eV on Pu)", "starting_structure": "a calculated one from the Alexandria database"}, "values": {"mean_charges_e": {"K": 0.85, "Y": 2.24, "Pu": 2.68, "O": -1.13}, "charges_of_unlike_sites_e": {"O1": -1.09, "O2": -1.24, "O3": -1.08, "O4": -1.16, "O5": -1.06}, "mean_basin_volumes_Å3": {"K": 18.2, "Y": 12.6, "Pu": 13.9, "O": 15.3}}, "ground_state": {"method": "r²SCAN+U", "program": "our DFT code", "energy_above_hull_meV_per_atom": 47, "magnetic_order": "antiferromagnetic"}, "notes_on_the_results": {"notes": ["The remaining notes are on the crystal's structure and ground state.", "The crystal's relaxation began in space group P-3m1 with 15 atoms in the primitive cell, and didn't keep that symmetry.", "The ground state's moments on plutonium are the spins alone, without the orbital moments that spin–orbit coupling brings. The real moments on plutonium, and their order, may be quite different, or they may vanish."]}, "run_times": {"this_property": ["Our DFT code, r²SCAN+U single point with Bader charges (15 atoms, 144 k-points, spin-polarised): 70 s on 16 vCPUs (Intel Xeon)."]}}